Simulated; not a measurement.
{"formula": "GeSi7", "space_group": "P-43m", "property": "point defect", "of": {"defect": "Ga on Ge's site"}, "method": {"name": "r²SCAN supercell at one k-point, searched from several starting structures in PBEsol, corrected for its size, and set against HSE06's band edges", "program": "VASP 6.6.1, with our DFT code for the band edges and the permittivity, and pydefect 0.10.1 for the correction", "known_error": "Twenty-four acceptors' levels were 0.26 eV from measured ones on average, and mostly too deep; formation energies were 0.5 eV off for Schottky and Frenkel pairs, nearly all in halides, and a like calculation of neutral oxygen vacancies was 0.8 eV off."}, "notes": ["Charges from +1 to −1 were calculated, in a supercell of 48 atoms whose images lie 9.5 Å apart. There, at one mean-value k-point, away from Γ, VASP relaxed seven defect structures with PBEsol, and then, with r²SCAN, the best at each charge that the defect held. A relaxation stops, often at its first step in the second functional, once it is predicted to gain under 4 meV more in the first or 8 meV in the second, and that gain is counted. One that runs out of steps may have up to 50 meV left. The size correction (after Kumagai and Oba) uses a static permittivity of 12.0.", "Only the nearest neighbours are listed, so longer bonds may be left out."], "caution": "Some of these results are doubtful; see the notes after them.", "structure": {"cell": {"a": 5.469}, "sites": [["Ge", "1a", 0, 0, 0], ["Si", "3c", 0, 0.5, 0.5], ["Si", "4e", 0.2525, 0.2525, 0.2525]], "relaxed_in": "r²SCAN", "starting_structure": "a calculated one from the Materials Project"}, "values": {"host_band_gap_eV": 0.97, "stable_charges": [0, -1], "transition_levels": [{"charges": "0/-1", "above_valence_band_eV": 0.05, "below_conduction_band_eV": 0.92, "kind": "shallow acceptor"}], "formation_energy_with_fermi_level_at_valence_band_top_eV": {"0": 0.95, "-1": 0.99}, "formation_energy_with_fermi_level_in_mid_gap_eV": 0.51, "growth_for_these_energies": {"favours_the_defect": "most", "chemical_potentials_from_elements_at_0_K_eV": {"Ga": 0.0, "Ge": 0.0}, "in_equilibrium_with": ["elemental Ga", "elemental Si"]}}, "ground_state": {"method": "r²SCAN", "program": "our DFT code", "energy_above_hull_meV_per_atom": 4, "magnetic_order": "none"}, "notes_on_the_results": {"notes": ["Aligned by the mean electrostatic potential, HSE06's valence-band top lies 0.25 eV below r²SCAN's, and its conduction-band bottom 0.11 eV above r²SCAN's, whose gap is 0.61 eV with the supercell's settings. Unless it is said below, a deep level stays put while those edges move, so its depth changes by that edge's shift.", "The level (0/−1) is shallow: no deeper state of its hole was found by a search that began in PBEsol, and a hydrogen-like model with a calculated band mass of 0.5 free-electron masses binds it by roughly 0.047 eV.", "At a charge of −1, it has 4 Si at 2.39 Å, where Ge had 4 Si at 2.39 Å.", "These energies put the crystal 4 meV per atom above its competing phases of other formulas, which is within the functional's error, so it is taken as level with them, which narrows the chemical potentials' range or fixes them.", "With the Fermi level at the valence-band top, the formation energy is 1.88 eV at a charge of +1. By these runs that charge is never stable, and in a larger cell the defect may not keep it.", "The remaining notes are on the crystal's structure and ground state.", "At its size, the gap in r²SCAN is typically 20 to 40% too narrow, by our tests, and can be under half the real one."]}, "run_times": {"this_property": ["Our DFT code, r²SCAN single point (8 atoms, 54 k-points): 7 s on 4 vCPUs (Intel Xeon Platinum 8259CL).", "Our DFT code, HSE06 single point with band energies (8 atoms, 5×5×5 k-mesh, bands at 1 k-point): 12 s on 16 vCPUs (AMD EPYC).", "Our DFT code, r²SCAN single point with band energies (8 atoms, 108 k-points, bands at 4 k-points): 5 s on 4 vCPUs (AMD EPYC).", "Our DFT code, r²SCAN DFPT Γ-point phonons, permittivity and Born charges with their ground state (8 atoms, 256 k-points, further k-points of its own for the field's response): 77 s on 4 vCPUs (Intel Xeon 6975P-C).", "pydefect, finite-size charge corrections, 7 runs: 2 s each on 4 vCPUs (AMD EPYC), summing to 14 s.", "Its runs, timed or not, include those on the perfect crystal, and any on an element, but not those behind its hull of competing phases."]}}